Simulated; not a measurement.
{"formula": "Ba6P2SBr2", "space_group": "C2/m", "property": "magnetic ground state among collinear orders", "method": {"name": "r²SCAN+rVV10", "program": "dft", "known_error": "On metals with no moment on V to Ni or in an f shell in our tests, it told rightly whether a magnet has a net moment or is an antiferromagnet in 4 of 7, gave moments to 7 of 18 that have no magnetic order, and made weak magnets' moments several times too large. Its competing phases and elements may have used any of our builds. Put on one zero, their energies agreed within 0.13 meV per atom in nine of ten, but about one magnetic run in fifty ended in another state."}, "caution": "Some of these results are doubtful; see the notes after them.", "values": {"magnetic_order": "ferromagnetic", "kind_of_order_is_decided_in_this_method": true, "net_moment_μB_per_formula_unit": 0.9, "magnetisation_T": 0.025, "spin_polarisation_at_fermi_level_percent": -19, "list_of_orders": [{"order": "parallel spins", "energy_meV_per_magnetic_atom": 0}, {"order": "no moments", "energy_meV_per_magnetic_atom": 9.2}]}, "structure": {"cell": {"a": 8.032, "b": 13.852, "c": 8.096, "beta": 109.35}, "sites": [["Ba", "4i", 0.2632, 0, 0.7787], ["Ba", "8j", 0.2426, 0.167, 0.2222], ["P", "4g", 0, 0.3319, 0], ["S", "2a", 0, 0, 0], ["Br", "4h", 0, 0.1665, 0.5]], "relaxed_in": "r²SCAN+rVV10", "starting_structure": "a calculated one from the Alexandria database"}, "ground_state": {"method": "r²SCAN+rVV10", "program": "dft", "energy_above_hull_meV_per_atom": 26}, "notes_on_the_results": {"notes": ["By their coarse meshes of k-points, the list's energies can be several meV off.", "The polarisation is averaged over about 0.1 eV, and is negative since it favours the minority spin.", "The moment lies between the atoms. DFT often gives a metal weak moments that the real one lacks, so this one's may not be real.", "This is the lowest state found from seven collinear starts. The list's distances and energies, per Ba or P atom, are from rougher runs with fewer k-points, on the structure relaxed from parallel spins. With the two compared states relaxed and with the full k-points, the best other state lies 6.0 meV per Ba or P atom higher. Most of the moment lies outside the spheres of the atoms that count as magnetic, so these energies aren't couplings between those atoms' spins.", "The ground state's Fermi level lies about 0.4 eV above a gap of about 0.4 eV, with 1 electron between them for every 11 atoms."]}}